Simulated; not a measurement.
{"subject": "Diffusion of one Ru adatom on Co(0001) with a quarter monolayer of I", "series": ["Adatoms on Co(0001) with a quarter monolayer of I, in which the adatom changes", "Ru adatoms on Co(0001), with a quarter monolayer of an adsorbate, in which the adsorbate changes"], "substrate": "The cell has Co₆₄I₄ and one adatom, in 10.06 × 10.06 Å at 60°, and is 24.0 Å high. It was cut from the hcp crystal (a = 2.516 Å in RPBE, and r²SCAN+rVV10's c/a of 1.626), with close-packed rows along x, and its lowest 32 atoms are held. The added element's arrangement is a chosen model, p(2×2) and begun in the hcp hollows, and wasn't compared with others, such as mixed, clustered or misfitted ones. In RPBE the slab's moments of over 0.3 μB are all parallel. The clean slab was relaxed in each semilocal method, also from one random shake, which found nothing lower by over 0.02 eV. No other reconstruction was tried, whatever the real face does.", "method": {"RPBE": "Plane-wave PAW in the DFT code, with a cutoff of 420 eV (the middle of a smooth one), 3 × 3 k-points centred on Γ, Gaussian smearing of 0.15 eV extrapolated to zero, and a dipole correction. Spin is collinear, with a free moment. Each site and saddle is converged to 0.03 eV/Å on DFT's own forces, and each saddle's DFT curvature along its path is negative or nearly zero, unless a doubt says otherwise. Forces had an SCF tolerance of 1e-6 eV an atom, which is looser than the default. Each energy had the default, and the program's search for lower electronic states. In a magnetic slab that search keeps the order of the slab's moments.", "r²SCAN+rVV10": "Converged in the same way at its own lattice constant (-2.1%), with a cutoff of 510 eV. RPBE's points didn't give its barriers, so it had a search of its own, from those paths.", "search": "The learned potential PET-OMat-S v1.0.0, corrected to this case's 211 RPBE points, proposed the structures. From 9 unlike places it found 15 sites and traced 70 paths between sites. Exchange with the surface's atoms isn't covered. Every energy here is DFT's, but which sites a saddle joins, and the stability of each point in other directions, rest on that corrected potential.", "left_out": "The energies have no zero-point or thermal part, and no spin–orbit coupling. The cell is neutral, and the surface has no defects but those named."}, "known_errors": ["No measurement on a strained, capped, alloyed or partly covered metal was compared. Against 87 measured barriers on flat faces, mostly of metals, r²SCAN+rVV10's median error is 26% (0.08 eV), more often too high than too low, which misses our mark of 20%. Between cases that share an adatom or a substrate and differ by over 0.1 eV, it has the right order in 169 of 186 pairs, with a mean error of 47% of the mean difference. The measurements have errors too, and those of different laboratories sometimes differ severalfold. On the 67 that all three have, the median errors are 25% in r²SCAN+rVV10, 26% in PBEsol and 19% in RPBE.", "Against 26 measured adsorption energies of metal atoms, nearly all on metals, r²SCAN+rVV10's median error is 26% (0.53 eV; always guessing the measured median gives 15%), and it binds too strongly in 21. That misses our mark of 10%.", "A harder search from other starts, begun on another potential, was made for 24 random cases of this sort. It changed none of 31 barriers by over 0.03 eV, and 2 more had a value in only one of the searches. Rearranged structures are only met by chance, and it met one over 0.1 eV below the usual search's lowest in 1 of those cases. In one its lowest site was 1.6 eV (20%) higher.", "In 15 random cases on flat metals, two more layers with a finer k-mesh and more vacuum changed barriers by a mean of 0.01 eV (2% of their mean size) and at most 0.03 eV, and adsorption energies by a mean of 0.04 eV (1% or less of their mean size) and at most 0.14 eV. In 1 case the larger cell gave no barrier. In one more the two cells' lowest sites were unlike structures, 2.8 eV apart.", "In 11 random cases on flat metals, a wider cell changed barriers by a mean of 0.01 eV (3% of their mean size) and at most 0.07 eV, and adsorption energies by a mean of 0.04 eV (1% of their mean size) and at most 0.11 eV. In one more the two cells' lowest sites were unlike structures, 1.1 eV apart."], "meanings": "An adsorption energy is from the clean slab and the free atom, and is negative where the atom binds. A barrier for hopping is the highest saddle on the lowest route that was found from the adatom's lowest site to a copy of it, less that site's energy. A structure counts as rearranged, and not as a site, if an atom of the slab has left its place, or if the adatom lies over 2 Å below where it would touch the slab from above (by covalent radii). The capping I isn't counted in that height, so a site may lie between the caps or under them. At a site the I may have moved to the next hollow, but not off the slab.", "doubts": ["Some of these results are doubtful; see the notes after them."], "energies_eV": {"adsorption energy": {"RPBE": -4.233, "r²SCAN+rVV10": -5.065}}, "not_found": ["The barrier for hopping in the easiest direction isn't given in r²SCAN+rVV10, as r²SCAN+rVV10's lowest route runs below the site from which it starts, by 0.11 eV on the corrected potential (though DFT converged no well as deep), so the atom may be trapped on the way. That route's top lies 0.35 eV above the site."], "rates_per_second": {"about": "At 25, 100, 250 and 400 °C, for crossing one copy of that saddle from the site that its barrier counts from, by transition-state theory with no tunnelling or recrossing. Every method takes RPBE's prefactors, which treat the adatom alone, on a held slab, as a quantum harmonic oscillator. The prefactors haven't been checked against measurements, and an error of 0.1 eV in a barrier changes a rate 49-fold at 25 °C and 5.6-fold at 400 °C."}, "sites_and_saddles_in_RPBE": {"lowest site": {"nearest_neighbours_A": "1 Co at 2.36, 1 Co at 2.37, 2 I at 2.70, 1 Co at 2.76", "height_over_the_clean_slab's_outermost_atom_A": -0.36, "most_displaced_atom_of_the_slab": "I, by 0.78 Å", "adatom's_Bader_charge_e": 0.04, "adatom's_Hirshfeld_moment_muB_along_the_top_layer's": 1.62, "change_in_the_work_function_eV": -0.13, "atoms_around_the_adatom_A": "Ru 0.00 0.00 0.00; Co 0.53 1.21 -1.95; Co -0.74 -1.10 -1.96; I -2.63 0.09 0.61; I 2.64 -0.16 0.59; Co 1.79 -1.05 -1.83; Co -1.96 1.13 -1.82; Co 3.03 1.15 -1.88; Co 0.52 -3.21 -1.88; Co -3.24 -1.03 -1.87; Co -0.74 3.34 -1.87; Co 0.53 -0.31 -3.87"}, "other site 1": {"energy_over_the_lowest_site_eV": 0.012, "nearest_neighbours_A": "2 Co at 2.36, 1 I at 2.69, 1 I at 2.71, 1 Co at 2.76", "height_over_the_clean_slab's_outermost_atom_A": -0.37, "most_displaced_atom_of_the_slab": "I, by 2.01 Å, with its neighbours 1 Ru at 2.69, 1 Co at 2.72, 1 Co at 2.79 Å", "adatom's_Bader_charge_e": 0.04, "adatom's_Hirshfeld_moment_muB_along_the_top_layer's": 1.61, "change_in_the_work_function_eV": -0.12, "atoms_around_the_adatom_A": "Ru 0.00 0.00 0.00; Co -1.32 0.11 -1.96; Co 1.32 0.05 -1.96; I 1.21 2.33 0.61; I -1.13 -2.39 0.60; Co 0.00 -2.08 -1.82; Co -0.01 2.25 -1.82; Co 2.51 -2.09 -1.88; Co -2.52 -2.09 -1.88; Co 2.50 2.26 -1.87; Co -2.54 2.27 -1.88; Co -0.01 0.82 -3.88"}, "other site 2": {"energy_over_the_lowest_site_eV": 0.013, "nearest_neighbours_A": "1 Co at 2.36, 1 Co at 2.37, 1 I at 2.68, 1 I at 2.72, 1 Co at 2.74", "height_over_the_clean_slab's_outermost_atom_A": -0.37, "most_displaced_atom_of_the_slab": "I, by 1.91 Å, with its neighbours 1 Ru at 2.68, 1 Co at 2.72, 1 Co at 2.80 Å", "adatom's_Bader_charge_e": 0.04, "adatom's_Hirshfeld_moment_muB_along_the_top_layer's": 1.6, "change_in_the_work_function_eV": -0.13, "atoms_around_the_adatom_A": "Ru 0.00 0.00 0.00; Co 0.52 -1.21 -1.96; Co -0.74 1.11 -1.96; I -2.61 -0.10 0.62; I 2.64 0.22 0.58; Co 1.76 1.03 -1.82; Co -1.99 -1.15 -1.82; Co 3.03 -1.15 -1.88; Co 0.52 3.22 -1.88; Co -3.25 1.02 -1.86; Co -0.74 -3.34 -1.88; Co -0.75 -0.43 -3.87"}, "other site 3": {"energy_over_the_lowest_site_eV": 0.013, "nearest_neighbours_A": "1 Co at 2.36, 1 Co at 2.37, 1 I at 2.69, 1 I at 2.72, 1 Co at 2.73", "height_over_the_clean_slab's_outermost_atom_A": -0.36, "most_displaced_atom_of_the_slab": "I, by 1.43 Å, with its neighbours 2 Co at 2.68, 1 Co at 2.71 Å", "adatom's_Bader_charge_e": 0.04, "adatom's_Hirshfeld_moment_muB_along_the_top_layer's": 1.61, "change_in_the_work_function_eV": -0.13, "atoms_around_the_adatom_A": "Ru 0.00 0.00 0.00; Co -0.50 -1.21 -1.96; Co 0.76 1.10 -1.96; I 2.62 -0.08 0.61; I -2.64 0.25 0.58; Co -1.74 1.02 -1.83; Co 2.01 -1.15 -1.82; Co -3.01 -1.15 -1.88; Co -0.50 3.21 -1.88; Co 3.27 1.02 -1.87; Co 0.76 -3.35 -1.88; Co 0.77 -0.43 -3.88"}}, "in_the_other_searches": {"r²SCAN+rVV10": {"lowest site": {"place": "an hcp hollow (above an atom of the second layer)", "nearest_neighbours_A": "1 Co at 2.33, 2 Co at 2.45, 2 I at 2.71", "size_of_the_adatom's_moment_muB": 1.98}, "saddle of the easiest hop": {"place": "0.2 Å from a bridge", "nearest_neighbours_A": "1 Co at 2.36, 1 Co at 2.37, 1 Co at 2.57, 1 I at 2.78, 1 I at 2.79", "size_of_the_adatom's_moment_muB": 2.17}}}, "clean_surface": {"work_function_eV": {"RPBE": 4.38, "r²SCAN+rVV10": 4.54}, "largest_Hirshfeld_moment_of_an_atom_muB": {"RPBE": 1.83, "r²SCAN+rVV10": 1.89}}, "free_atom": {"moment_muB": {"RPBE": 4.0, "r²SCAN+rVV10": 4.0}}, "notes_on_the_results": {"doubts": ["The search in RPBE and r²SCAN+rVV10 ended with a site or path that DFT hadn't converged and that might change a barrier.", "In r²SCAN+rVV10 the routes are those of an earlier round of the search. The last round's corrected potential lost one of them, or put its site or top at a point that DFT hadn't converged, within 0.1 eV."]}, "run_times": ["r²SCAN+rVV10 relaxation of a bulk metal in the DFT code (2 atoms): 14 s on 8 vCPUs (AMD EPYC).", "r²SCAN+rVV10 relaxation of a clean slab (68 atoms): 447 s on 16 vCPUs (AMD EPYC).", "RPBE relaxation of a bulk metal in the DFT code (2 atoms): 13 s on 8 vCPUs (AMD EPYC).", "RPBE relaxation of a clean slab, 2 runs (68 atoms): 43 to 467 s each on 16 vCPUs (AMD EPYC, Intel Xeon).", "search for sites and paths on the learned potential PET-OMat-S v1.0.0 (69 atoms): 151 s on 8 vCPUs (Intel Xeon).", "RPBE single points that steer the search in the DFT code, 31 runs (69 atoms): 43 to 328 s each on 16 vCPUs (AMD EPYC, AMD EPYC 9755, AMD EPYC 9R45, Intel Xeon, Intel Xeon 6975P-C, Intel Xeon Platinum 8488C).", "search for sites and paths on the learned potential PET-OMat-S v1.0.0, corrected to the DFT points so far (69 atoms): 1,654 s on 8 vCPUs (AMD EPYC).", "search for sites and paths on the learned potential PET-OMat-S v1.0.0, corrected to the DFT points so far, 44 runs (69 atoms): 456 to 2,817 s each on 16 vCPUs (AMD EPYC, Intel Xeon).", "RPBE points that settle a minimum, and its search for lower states, in the DFT code, 8 runs (69 atoms): 235 to 469 s each on 16 vCPUs (AMD EPYC, Intel Xeon, Intel Xeon 6975P-C).", "RPBE points that settle a saddle, and its search for lower states, in the DFT code, 17 runs (69 atoms): 168 to 2,479 s each on 16 vCPUs (AMD EPYC, AMD EPYC 9755, Intel Xeon, Intel Xeon 6975P-C).", "RPBE single point of a clean slab, with the search for lower states, in the DFT code (68 atoms): 254 s on 16 vCPUs (Intel Xeon).", "RPBE states of a free atom in the DFT code (1 atoms): 16 s on 8 vCPUs (AMD EPYC).", "RPBE single points for the adatom's vibrations in the DFT code, 2 runs (69 atoms): 283 to 379 s each on 16 vCPUs (AMD EPYC).", "r²SCAN+rVV10 single point of a clean slab, with the search for lower states, in the DFT code (68 atoms): 851 s on 16 vCPUs (AMD EPYC 9755).", "r²SCAN+rVV10 states of a free atom in the DFT code (1 atoms): 43 s on 8 vCPUs (AMD EPYC).", "r²SCAN+rVV10 points that settle a minimum, and its search for lower states, in the DFT code, 4 runs (69 atoms): 1,005 to 2,629 s each on 16 vCPUs (AMD EPYC 9755, Intel Xeon).", "r²SCAN+rVV10 points that settle a saddle, and its search for lower states, in the DFT code, 23 runs (69 atoms): 350 to 8,475 s each on 16 vCPUs (AMD EPYC, AMD EPYC 9755, Intel Xeon, Intel Xeon 6975P-C).", "r²SCAN+rVV10 single points that steer the search in the DFT code, 18 runs (69 atoms): 128 to 599 s each on 16 vCPUs (AMD EPYC, AMD EPYC 9755, Intel Xeon, Intel Xeon 6975P-C).", "RPBE single points that steer the search in the DFT code, 2 runs (69 atoms): 10 to 22 s each on one H100.", "RPBE points that settle a saddle, and its search for lower states, in the DFT code, 7 runs (69 atoms): 37 to 52 s each on one H100.", "RPBE single points for the adatom's vibrations in the DFT code (69 atoms): 26 s on one H100.", "r²SCAN+rVV10 points that settle a saddle, and its search for lower states, in the DFT code, 16 runs (69 atoms): 37 to 140 s each on one H100.", "r²SCAN+rVV10 single points that steer the search in the DFT code, 18 runs (69 atoms): 12 to 30 s each on one H100.", "r²SCAN+rVV10 points that settle a minimum, and its search for lower states, in the DFT code (69 atoms): 66 s on one H100."]}